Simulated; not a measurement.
{"formula": "TlMgNpBr6", "space_group": "P-31c", "property": "relaxed structure and formation energy", "method": {"name": "r²SCAN+U (U = 1 eV on Np)", "program": "dft", "known_error": "On 18 oxides and halides of Np and Pu in our tests, each left out of the fit of its elements' energies, it missed measured formation enthalpies by 0.04 eV per atom on average, but, partly against estimated enthalpies, it put some halides 0.05 to 0.27 too low."}, "notes": ["A learned potential took the relaxation's first steps, and DFT finished it. No distortion of lower symmetry was looked for, except any that an order of spins or orbitals brings, so the crystal may be unstable against one.", "The values with spin–orbit coupling rest on a further run, with no atom moved and the spins started along c. All the others leave it out.", "The hull is built from a list of measured and predicted phases of these elements, in the same method. Most of those were relaxed by a learned potential and then loosely by DFT, which in a few left the potential's cell as it was.", "The energies of the metals with a U, and of O₂, F₂ and Cl₂, each have a shift that is fitted to measured formation enthalpies.", "In our tests on halides, partly against estimated enthalpies, the method favoured trivalent Np too much, by up to 0.25 eV per atom, which bears on the energy above the hull.", "Our list of phases has no other structure of this formula, so none was compared.", "The moments on neptunium are the spins alone, without the orbital moment, which opposes the spin and is usually as large or larger. The real moments on neptunium, and their order, may be quite different, or they may vanish.", "Neptunium has no stable isotope, so this crystal is radioactive.", "The formation energy isn't corrected for spin–orbit coupling.", "In our tests on NpO₂ and PuO₂, the gap in r²SCAN+U was 0.9 to 1.4 eV too narrow (against the measured gaps in McCleskey et al., J. Appl. Phys. 113, 013515, 2013).", "With spin–orbit coupling a gap in r²SCAN+U is usually too narrow, so it needn't be nearer the real one than the gap without.", "r²SCAN+U can choose the wrong magnetic order, or give one to a crystal that really has none."], "caution": "Some of these results are doubtful; see the notes after them.", "structure": {"cell": {"a": 7.287, "c": 14.186}, "sites": [["Tl", "2b", 0, 0, 0], ["Mg", "2c", "1/3", "2/3", 0.25], ["Np", "2d", "2/3", "1/3", 0.25], ["Br", "12i", 0.0227, 0.3803, 0.1382]], "relaxed_in": "r²SCAN+U (U = 1 eV on Np)", "before_relaxation": {"source": "a calculated one from the Alexandria database", "space_group": "P-31c", "cell": {"a": 7.318, "c": 14.412}, "sites": [["Tl", "2b", 0, 0, 0], ["Mg", "2c", "1/3", "2/3", 0.25], ["Np", "2d", "2/3", "1/3", 0.25], ["Br", "12i", 0.0196, 0.3801, 0.1401]]}}, "values": {"formation_energy_eV_per_atom": -1.642, "energy_above_hull_meV_per_atom": 42, "band_gap_eV": 2.83, "gap_is_direct": false, "least_direct_gap_eV": 2.84, "density_g_per_cm3": 4.81, "volume_Å3_per_atom": 36.25, "magnetic_order": "ferromagnetic", "kind_of_order_is_decided_in_this_method": false, "net_moment_μB_per_formula_unit": 4.0, "band_gap_with_spin_orbit_eV": 2.64, "dimensions_of_bonding": 3, "is_polar": false, "nearest_neighbours_Å": {"Mg–Br": 2.7, "Np–Br": 2.91, "Tl–Br": 3.33}, "neighbours": {"Tl": "6 Br at 3.33 Å [TlBr₆ octahedron]", "Mg": "6 Br at 2.70 Å [MgBr₆ octahedron, angles 87 to 96°]", "Np": "6 Br at 2.91 Å [NpBr₆ octahedron, angles 79 to 96°]", "Br": "1 Mg at 2.70 Å, 1 Np at 2.91 Å and 1 Tl at 3.33 Å"}, "lowest_mixture_of_other_formulas": [{"formula": "Tl2NpBr5", "space_group": "Pnma", "share_of_atoms": 0.444, "formation_energy_eV_per_atom": -1.516, "structure_is_by_analogy": true}, {"formula": "MgBr2", "space_group": "P-3m1", "share_of_atoms": 0.333, "formation_energy_eV_per_atom": -1.716, "structure_is_from": "the Materials Project"}, {"formula": "NpBr3", "space_group": "P6_3/m", "share_of_atoms": 0.222, "formation_energy_eV_per_atom": -1.975, "structure_is_from": "the Materials Project"}], "energy_above_that_mixture_meV_per_atom": 42}, "notes_on_the_results": {"notes": ["Through its 6 Br, Tl shares corners with 6 Mg and 6 Np. Through its 6 Br, Mg shares edges with 3 Np, and corners with 6 Tl. Through its 6 Br, Np shares edges with 3 Mg, and corners with 6 Tl.", "The formation energy is relative to hcp Tl, hcp Mg, Np's fitted energy and solid Br₂.", "The magnetic order is undecided, since the lowest states are too close to rank with confidence. The spins lie 7.2 Å or more apart and hardly couple, so they would be paramagnetic at all but the lowest temperatures.", "An order of the f orbitals strains the crystal by up to 0.8% and shifts atoms by up to 0.04 Å, which is averaged out in the structure that is given.", "Occupations of the f shells' natural orbitals, out of 1 for each spin, with U = 1 eV on Np: Np, majority 1.00 × 4, 0.05, 0.03, 0.01 and minority 0.04, 0.03 × 2, 0.01 × 3, 0.00. These 5f orbitals are found without spin–orbit coupling, which would mix them, so the real states are combinations of them.", "The electrons with a U may settle in several states, and this is the lowest that a search found in this cell. The orbitals with a U have less symmetry than the starting structure, and the atoms were free to follow.", "The band gap is indirect, from a point near k = (0.1, 0.1, 0.25) to M. Both edges of the gap belong to the majority spin. The least direct gap within one spin lies at M. Here k is in the reciprocal axes of the conventional cell."]}, "run_times": {"relaxation_and_ground_state": ["The learned potential PET-OMat, first guess at the structure, which DFT may not use (18 atoms): 9 s on 4 vCPUs (AMD EPYC).", "r²SCAN+U single point, 12 runs (18 atoms, spin-polarised): from 46 s (12 k-points, light settings) to 3.6 min (18 k-points) on 4 vCPUs (Intel Xeon), summing to 18 min.", "r²SCAN+U single point, 7 runs (36 atoms, spin-polarised, light settings): from 16 s to 43 s (both of those: 6 k-points) on 16 vCPUs (Intel Xeon), summing to 3.4 min.", "r²SCAN+U search for the lowest filling of the orbitals, 3 runs (18 atoms, 4 k-points, spin-polarised, light settings): 29 s to 4.5 min each on 4 vCPUs (Intel Xeon), summing to 6.6 min.", "r²SCAN+U relaxation, 5 runs (18 atoms, spin-polarised): from 70 s (16 k-points, 2 steps) to 5.3 min (32 k-points, 14 steps) on 16 vCPUs (Intel Xeon), summing to 14 min.", "r²SCAN+U single point with band energies, 4 runs (18 atoms, spin-polarised): from 39 s (12 k-points, bands at 17 k-points) to 2.6 min (60 k-points, bands at 57 k-points) on 16 vCPUs (Intel Xeon), summing to 5.9 min.", "r²SCAN+U+SOC single point with band energies, 2 runs (18 atoms, 12 k-points): 4.1 min (bands at 17 k-points) and 43 min (with a search for the band edges over many further k-points) on 16 vCPUs (Intel Xeon).", "Together these used 20 vCPU-hours."]}}